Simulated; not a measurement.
{"series": "interstitial O in a stack of amorphous Al₂O₃ on monolayer MoS₂, by its depth at interface 1, monolayer MoS₂ under amorphous Al₂O₃", "what_changes": "its depth, and with it the local bonds and strain, and the potential of any built-in field, which in a glass is an accident of this small cell", "about": "These values are gathered from the members' own records, and the series may have further members that aren't given here. A pair of members is compared in the methods that have both. The methods disagree on it if two put it in opposite orders, each by more than any stated margin, and it's otherwise too close to tell if one is within that margin. Signs are counted likewise. A percentage is null where the mean size is within the margin. Agreement between methods doesn't show that they're right.", "quantities": [{"quantity": "the formation energy of charge 0, in eV, with atoms exchanged with their elements", "methods_and_checks": ["Plane-wave PAW DFT, with waves that fade out about a cutoff of 510 eV and end at 561, the one k-point (¼, ¼, ¼) and 0.01 eV of Gaussian smearing. The meta-GGA r²SCAN and the screened hybrid HSE06 each relaxed all the atoms, at a fixed lattice. In this stack r²SCAN has rVV10 and HSE06 has D3(BJ), and the others have no dispersion. In the model that corrects for periodic images, the sheet has its bulk crystal's permittivities over one layer's spacing, and a further 0.6 Å of vacuum, with smoothed edges, parts it from the insulator on each side. That width was fitted to the far atoms' potentials in 58 charged states of such stacks with glasses, and in five with h-BN. Each cell is a periodic stack of 200 to 350 atoms or so, and a charge's images are corrected for in a model of layered dielectrics. Each charge has the lowest form that a search found near that site with the charge kept at the defect. Where a level lies outside the stack's gap, one of its charges is only metastable, and may lie several eV over a form that gives its carrier to the bands. A layer's band edges are calculated apart, in the same functional on a k-mesh, and lined up by the potential at its inner atoms. They are the bulk material's, and lack a thin layer's confinement, though a monolayer's are those of the lone sheet. A crystal's have r²SCAN's shift from spin–orbit coupling, which nothing else has, and a glass's lie in the tails of its bands. Against 10 measured levels of dangling bonds at Si and SiC under SiO₂, HSE06 was 0.58 eV off on average (28% of the gap). That failed our check, as it did no better between like cases than predicting no change. On Si its +1/0 levels were on average 0.31 eV too low (28%), and its 0/−1 levels 0.13 eV too high (12%). On SiC those of a C adatom over a second-layer C, which may not be the measured centre, were 2.01 eV too high (62%). Against 46 measured levels of main-group defects in bulk crystals, placed in the middle of such stacks' channels, HSE06 gave a value for 43, and was 0.13 eV off on average (7% of the gap). That missed our marks, but beat predicting no change between like cases. Against 24 measured levels of transition metals placed likewise, HSE06 was 0.18 eV off on average (13% of the gap). That passed our check. Against 9 measured levels in insulators, which are less surely assigned, HSE06 gave a value for 7, and was 0.54 eV off on average (8% of the insulator's calculated gap), mostly too low. That missed our marks, but beat predicting no change between like cases. Against 36 measured valence offsets at insulators, HSE06 was 0.73 eV off on average (36% of their size), mostly too low. That missed our marks, but beat predicting no change between like cases. HSE06's isotropic hyperfine couplings were a median of 22% from 9 measured ones. That missed our marks, but beat predicting no change between like cases. On amorphous Al₂O₃ on monolayer MoS₂: The disorder of so small a cell leaves a built-in field of about 0.4 V/nm in the film, in HSE06, which shifts its levels with depth."], "members": [{"member": "0.4 Å into the monolayer MoS₂ from interface 1, monolayer MoS₂ under amorphous Al₂O₃ (started beside O134)", "note": "In HSE06's charge 0 the whole sheet has slid along the film, as only so small a cell allows. That is in its energy. In HSE06's charge −1 and −2 one of the stack's own H atoms has left its bond (O146–H205), which makes another defect. Its energy and levels include that reaction. In HSE06's charge 0, −1 and −2 the added atom has pushed one of the stack's own over 2 Å away. The place given is the added atom's, and the trap may lie several Å from it. In HSE06's charge 0 the atoms that have moved or rebonded reach nearly or right across the cell, so that form may need its own periodic images. A cell of twice the area gave no check of it.", "HSE06": -0.44, "HISS": -0.33, "r²SCAN": -0.5}, {"member": "0.2 Å into the monolayer MoS₂ from interface 1, monolayer MoS₂ under amorphous Al₂O₃ (started beside S24)", "note": "In charge 0, −1 and −2 the atoms ended in different forms in HSE06 and r²SCAN, so part of their difference is one of structure. In HSE06's charge −1 and −2 the stack has rebonded well beyond the defect, and an atom over 5 Å away has moved by over 1 Å. Its energy and levels include that rearrangement. In HSE06's charge 0, −1 and −2 the whole sheet has slid along the film, as only so small a cell allows. That is in its energy. In HSE06's charge 0 the added atom has pushed one of the stack's own over 2 Å away. The place given is the added atom's, and the trap may lie several Å from it. In HSE06's charge 0, −1 and −2 the atoms that have moved or rebonded reach nearly or right across the cell, so that form may need its own periodic images. ", "HSE06": -0.73, "HISS": -0.57, "r²SCAN": -0.71}, {"member": "0.2 Å into the monolayer MoS₂ from interface 1, monolayer MoS₂ under amorphous Al₂O₃ (started beside O167)", "note": "In charge 0 the atoms ended in different forms in HSE06 and r²SCAN, so part of their difference is one of structure. In HSE06's charge −1 and −2 the stack has rebonded well beyond the defect, and an atom over 5 Å away has moved by over 1 Å. Its energy and levels include that rearrangement. In HSE06's charge 0, −1 and −2 the whole sheet has slid along the film, as only so small a cell allows. That is in its energy. In HSE06's charge 0, −1 and −2 the atoms that have moved or rebonded reach nearly or right across the cell, so that form may need its own periodic images. ", "HSE06": -0.56, "HISS": -0.4, "r²SCAN": -0.64}, {"member": "2.1 Å into the amorphous Al₂O₃ from interface 1, monolayer MoS₂ under amorphous Al₂O₃ (started beside O154)", "note": "In charge +1 the atoms ended in different forms in HSE06 and r²SCAN, so part of their difference is one of structure. In HSE06's charge +2 the stack has rebonded well beyond the defect, and an atom over 5 Å away has moved by over 1 Å. Its energy and levels include that rearrangement. In HSE06's charge −1 and −2 one of the stack's own H atoms has left its bond (O199–H203), which makes another defect. Its energy and levels include that reaction.", "HSE06": 1.11, "HISS": 1.32, "r²SCAN": 1.06}, {"member": "5.5 Å into the amorphous Al₂O₃ from interface 1, monolayer MoS₂ under amorphous Al₂O₃ (started beside O147)", "note": "A cell of twice the area moves HSE06's energy of charge −2 by +0.18 eV, so the values aren't converged to better than that.", "HSE06": 0.35, "HISS": 0.49, "r²SCAN": 0.23}], "agreement": {"margin": 0.05, "all methods": {"on_each_member's_sign": {"agree": 5, "disagree": 0}, "on_each_pair's_order": {"agree": 10, "disagree": 0}}, "HISS against HSE06": {"on_each_member's_sign": {"agree": 5, "disagree": 0}, "on_each_pair's_order": {"agree": 10, "disagree": 0}, "mean_difference": 0.156, "mean_absolute_difference_as_percent_of_the_mean_size": 24.5, "mean_absolute_difference_in_changes_between_members_as_percent_of_their_mean_size": 4.8}, "r²SCAN against HSE06": {"on_each_member's_sign": {"agree": 5, "disagree": 0}, "on_each_pair's_order": {"agree": 10, "disagree": 0}, "mean_difference": -0.058, "mean_absolute_difference_as_percent_of_the_mean_size": 10.3, "mean_absolute_difference_in_changes_between_members_as_percent_of_their_mean_size": 6.8}}}, {"quantity": "the level 0/−1, in eV over the valence edge of monolayer MoS₂", "methods_and_checks": ["Plane-wave PAW DFT, with waves that fade out about a cutoff of 510 eV and end at 561, the one k-point (¼, ¼, ¼) and 0.01 eV of Gaussian smearing. The meta-GGA r²SCAN and the screened hybrid HSE06 each relaxed all the atoms, at a fixed lattice. In this stack r²SCAN has rVV10 and HSE06 has D3(BJ), and the others have no dispersion. In the model that corrects for periodic images, the sheet has its bulk crystal's permittivities over one layer's spacing, and a further 0.6 Å of vacuum, with smoothed edges, parts it from the insulator on each side. That width was fitted to the far atoms' potentials in 58 charged states of such stacks with glasses, and in five with h-BN. Each cell is a periodic stack of 200 to 350 atoms or so, and a charge's images are corrected for in a model of layered dielectrics. Each charge has the lowest form that a search found near that site with the charge kept at the defect. Where a level lies outside the stack's gap, one of its charges is only metastable, and may lie several eV over a form that gives its carrier to the bands. A layer's band edges are calculated apart, in the same functional on a k-mesh, and lined up by the potential at its inner atoms. They are the bulk material's, and lack a thin layer's confinement, though a monolayer's are those of the lone sheet. A crystal's have r²SCAN's shift from spin–orbit coupling, which nothing else has, and a glass's lie in the tails of its bands. Against 10 measured levels of dangling bonds at Si and SiC under SiO₂, HSE06 was 0.58 eV off on average (28% of the gap). That failed our check, as it did no better between like cases than predicting no change. On Si its +1/0 levels were on average 0.31 eV too low (28%), and its 0/−1 levels 0.13 eV too high (12%). On SiC those of a C adatom over a second-layer C, which may not be the measured centre, were 2.01 eV too high (62%). Against 46 measured levels of main-group defects in bulk crystals, placed in the middle of such stacks' channels, HSE06 gave a value for 43, and was 0.13 eV off on average (7% of the gap). That missed our marks, but beat predicting no change between like cases. Against 24 measured levels of transition metals placed likewise, HSE06 was 0.18 eV off on average (13% of the gap). That passed our check. Against 9 measured levels in insulators, which are less surely assigned, HSE06 gave a value for 7, and was 0.54 eV off on average (8% of the insulator's calculated gap), mostly too low. That missed our marks, but beat predicting no change between like cases. Against 36 measured valence offsets at insulators, HSE06 was 0.73 eV off on average (36% of their size), mostly too low. That missed our marks, but beat predicting no change between like cases. HSE06's isotropic hyperfine couplings were a median of 22% from 9 measured ones. That missed our marks, but beat predicting no change between like cases. On amorphous Al₂O₃ on monolayer MoS₂: The disorder of so small a cell leaves a built-in field of about 0.4 V/nm in the film, in HSE06, which shifts its levels with depth."], "members": [{"member": "in charge 0, 0.2 Å into the monolayer MoS₂ from interface 1, monolayer MoS₂ under amorphous Al₂O₃; in charge −1, 0.0 Å into the amorphous Al₂O₃ from interface 1, monolayer MoS₂ under amorphous Al₂O₃ (started beside S24)", "note": "In HSE06 these two charges are never the lowest together. In charge 0, −1 and −2 the atoms ended in different forms in HSE06 and r²SCAN, so part of their difference is one of structure. In HSE06's charge −1 and −2 the stack has rebonded well beyond the defect, and an atom over 5 Å away has moved by over 1 Å. Its energy and levels include that rearrangement. In HSE06's charge 0, −1 and −2 the whole sheet has slid along the film, as only so small a cell allows. That is in its energy. In HSE06's charge 0 the added atom has pushed one of the stack's own over 2 Å away. The place given is the added atom's, and the trap may lie several Å from it. In HSE06's charge 0, −1 and −2 the atoms that have moved or rebonded reach nearly or right across the cell, so that form may need its own periodic images. ", "HSE06": 2.3, "r²SCAN": 1.92}, {"member": "in charge 0, 0.2 Å into the monolayer MoS₂ from interface 1, monolayer MoS₂ under amorphous Al₂O₃; in charge −1, 0.0 Å into the amorphous Al₂O₃ from interface 1, monolayer MoS₂ under amorphous Al₂O₃ (started beside O167)", "note": "In charge 0 the atoms ended in different forms in HSE06 and r²SCAN, so part of their difference is one of structure. In HSE06's charge −1 and −2 the stack has rebonded well beyond the defect, and an atom over 5 Å away has moved by over 1 Å. Its energy and levels include that rearrangement. In HSE06's charge 0, −1 and −2 the whole sheet has slid along the film, as only so small a cell allows. That is in its energy. In HSE06's charge 0, −1 and −2 the atoms that have moved or rebonded reach nearly or right across the cell, so that form may need its own periodic images. ", "HSE06": 2.13, "r²SCAN": 1.86}, {"member": "in charge 0, 0.4 Å into the monolayer MoS₂ from interface 1, monolayer MoS₂ under amorphous Al₂O₃; in charge −1, 1.2 Å into the amorphous Al₂O₃ from interface 1, monolayer MoS₂ under amorphous Al₂O₃ (started beside O134)", "note": "In HSE06 these two charges are never the lowest together. In HSE06's charge 0 the whole sheet has slid along the film, as only so small a cell allows. That is in its energy. In HSE06's charge −1 and −2 one of the stack's own H atoms has left its bond (O146–H205), which makes another defect. Its energy and levels include that reaction. In HSE06's charge 0, −1 and −2 the added atom has pushed one of the stack's own over 2 Å away. The place given is the added atom's, and the trap may lie several Å from it. In HSE06's charge 0 the atoms that have moved or rebonded reach nearly or right across the cell, so that form may need its own periodic images. A cell of twice the area gave no check of it.", "HSE06": 3.3, "HISS": 3.64, "TASK": 3.1, "r²SCAN": 2.57}, {"member": "in charge 0, 2.1 Å into the amorphous Al₂O₃ from interface 1, monolayer MoS₂ under amorphous Al₂O₃; in charge −1, 1.9 Å into the amorphous Al₂O₃ from interface 1, monolayer MoS₂ under amorphous Al₂O₃ (started beside O154)", "note": "In HSE06 these two charges are never the lowest together. In charge +1 the atoms ended in different forms in HSE06 and r²SCAN, so part of their difference is one of structure. In HSE06's charge +2 the stack has rebonded well beyond the defect, and an atom over 5 Å away has moved by over 1 Å. Its energy and levels include that rearrangement. In HSE06's charge −1 and −2 one of the stack's own H atoms has left its bond (O199–H203), which makes another defect. Its energy and levels include that reaction.", "HSE06": 1.75, "HISS": 1.95, "TASK": 1.44, "r²SCAN": 1.05}, {"member": "in charge 0, 5.5 Å into the amorphous Al₂O₃ from interface 1, monolayer MoS₂ under amorphous Al₂O₃; in charge −1, 5.1 Å into the amorphous Al₂O₃ from interface 2, monolayer MoS₂ over amorphous Al₂O₃ (started beside O147)", "note": "In HSE06 these two charges are never the lowest together. A cell of twice the area moves HSE06's energy of charge −2 by +0.18 eV, so the values aren't converged to better than that.", "HSE06": 1.24, "HISS": 1.3, "TASK": 0.56, "r²SCAN": 0.73}], "agreement": {"margin": 0.05, "r²SCAN against HSE06": {"on_each_member's_sign": {"agree": 5, "disagree": 0}, "on_each_pair's_order": {"agree": 10, "disagree": 0}, "mean_difference": -0.518, "mean_absolute_difference_as_percent_of_the_mean_size": 24.2, "mean_absolute_difference_in_changes_between_members_as_percent_of_their_mean_size": 26.6}, "HISS against HSE06": {"on_each_member's_sign": {"agree": 3, "disagree": 0}, "on_each_pair's_order": {"agree": 3, "disagree": 0}, "mean_difference": 0.2, "mean_absolute_difference_as_percent_of_the_mean_size": 9.5, "mean_absolute_difference_in_changes_between_members_as_percent_of_their_mean_size": 13.6}, "TASK against HSE06": {"on_each_member's_sign": {"agree": 3, "disagree": 0}, "on_each_pair's_order": {"agree": 3, "disagree": 0}, "mean_difference": -0.397, "mean_absolute_difference_as_percent_of_the_mean_size": 18.9, "mean_absolute_difference_in_changes_between_members_as_percent_of_their_mean_size": 23.3}}}, {"quantity": "the level 0/−2, in eV over the valence edge of monolayer MoS₂", "methods_and_checks": ["Plane-wave PAW DFT, with waves that fade out about a cutoff of 510 eV and end at 561, the one k-point (¼, ¼, ¼) and 0.01 eV of Gaussian smearing. The meta-GGA r²SCAN and the screened hybrid HSE06 each relaxed all the atoms, at a fixed lattice. In this stack r²SCAN has rVV10 and HSE06 has D3(BJ), and the others have no dispersion. In the model that corrects for periodic images, the sheet has its bulk crystal's permittivities over one layer's spacing, and a further 0.6 Å of vacuum, with smoothed edges, parts it from the insulator on each side. That width was fitted to the far atoms' potentials in 58 charged states of such stacks with glasses, and in five with h-BN. Each cell is a periodic stack of 200 to 350 atoms or so, and a charge's images are corrected for in a model of layered dielectrics. Each charge has the lowest form that a search found near that site with the charge kept at the defect. Where a level lies outside the stack's gap, one of its charges is only metastable, and may lie several eV over a form that gives its carrier to the bands. A layer's band edges are calculated apart, in the same functional on a k-mesh, and lined up by the potential at its inner atoms. They are the bulk material's, and lack a thin layer's confinement, though a monolayer's are those of the lone sheet. A crystal's have r²SCAN's shift from spin–orbit coupling, which nothing else has, and a glass's lie in the tails of its bands. Against 10 measured levels of dangling bonds at Si and SiC under SiO₂, HSE06 was 0.58 eV off on average (28% of the gap). That failed our check, as it did no better between like cases than predicting no change. On Si its +1/0 levels were on average 0.31 eV too low (28%), and its 0/−1 levels 0.13 eV too high (12%). On SiC those of a C adatom over a second-layer C, which may not be the measured centre, were 2.01 eV too high (62%). Against 46 measured levels of main-group defects in bulk crystals, placed in the middle of such stacks' channels, HSE06 gave a value for 43, and was 0.13 eV off on average (7% of the gap). That missed our marks, but beat predicting no change between like cases. Against 24 measured levels of transition metals placed likewise, HSE06 was 0.18 eV off on average (13% of the gap). That passed our check. Against 9 measured levels in insulators, which are less surely assigned, HSE06 gave a value for 7, and was 0.54 eV off on average (8% of the insulator's calculated gap), mostly too low. That missed our marks, but beat predicting no change between like cases. Against 36 measured valence offsets at insulators, HSE06 was 0.73 eV off on average (36% of their size), mostly too low. That missed our marks, but beat predicting no change between like cases. HSE06's isotropic hyperfine couplings were a median of 22% from 9 measured ones. That missed our marks, but beat predicting no change between like cases. On amorphous Al₂O₃ on monolayer MoS₂: The disorder of so small a cell leaves a built-in field of about 0.4 V/nm in the film, in HSE06, which shifts its levels with depth."], "members": [{"member": "in charge 0, 0.2 Å into the monolayer MoS₂ from interface 1, monolayer MoS₂ under amorphous Al₂O₃; in charge −2, 0.1 Å into the amorphous Al₂O₃ from interface 1, monolayer MoS₂ under amorphous Al₂O₃ (started beside S24)", "note": "In charge 0, −1 and −2 the atoms ended in different forms in HSE06 and r²SCAN, so part of their difference is one of structure. In HSE06's charge −1 and −2 the stack has rebonded well beyond the defect, and an atom over 5 Å away has moved by over 1 Å. Its energy and levels include that rearrangement. In HSE06's charge 0, −1 and −2 the whole sheet has slid along the film, as only so small a cell allows. That is in its energy. In HSE06's charge 0 the added atom has pushed one of the stack's own over 2 Å away. The place given is the added atom's, and the trap may lie several Å from it. In HSE06's charge 0, −1 and −2 the atoms that have moved or rebonded reach nearly or right across the cell, so that form may need its own periodic images. ", "HSE06": 2.27, "TASK": 2.3, "r²SCAN": 1.89}, {"member": "in charge 0, 0.4 Å into the monolayer MoS₂ from interface 1, monolayer MoS₂ under amorphous Al₂O₃; in charge −2, 1.3 Å into the amorphous Al₂O₃ from interface 1, monolayer MoS₂ under amorphous Al₂O₃ (started beside O134)", "note": "In HSE06's charge 0 the whole sheet has slid along the film, as only so small a cell allows. That is in its energy. In HSE06's charge −1 and −2 one of the stack's own H atoms has left its bond (O146–H205), which makes another defect. Its energy and levels include that reaction. In HSE06's charge 0, −1 and −2 the added atom has pushed one of the stack's own over 2 Å away. The place given is the added atom's, and the trap may lie several Å from it. In HSE06's charge 0 the atoms that have moved or rebonded reach nearly or right across the cell, so that form may need its own periodic images. A cell of twice the area gave no check of it."}, {"member": "in charge 0, 2.1 Å into the amorphous Al₂O₃ from interface 1, monolayer MoS₂ under amorphous Al₂O₃; in charge −2, 2.0 Å into the amorphous Al₂O₃ from interface 1, monolayer MoS₂ under amorphous Al₂O₃ (started beside O154)", "note": "In charge +1 the atoms ended in different forms in HSE06 and r²SCAN, so part of their difference is one of structure. In HSE06's charge +2 the stack has rebonded well beyond the defect, and an atom over 5 Å away has moved by over 1 Å. Its energy and levels include that rearrangement. In HSE06's charge −1 and −2 one of the stack's own H atoms has left its bond (O199–H203), which makes another defect. Its energy and levels include that reaction.", "HISS": 1.28, "TASK": 0.91, "r²SCAN": 0.73}, {"member": "in charge 0, 5.5 Å into the amorphous Al₂O₃ from interface 1, monolayer MoS₂ under amorphous Al₂O₃; in charge −2, 4.9 Å into the amorphous Al₂O₃ from interface 2, monolayer MoS₂ over amorphous Al₂O₃ (started beside O147)", "note": "A cell of twice the area moves HSE06's energy of charge −2 by +0.18 eV, so the values aren't converged to better than that.", "HSE06": 1.02, "HISS": 1.14, "TASK": 0.59, "r²SCAN": 0.66}]}, {"quantity": "the formation energy of charge −1, in eV, with atoms exchanged with their elements and the Fermi level at the valence edge of monolayer MoS₂", "methods_and_checks": ["Plane-wave PAW DFT, with waves that fade out about a cutoff of 510 eV and end at 561, the one k-point (¼, ¼, ¼) and 0.01 eV of Gaussian smearing. The meta-GGA r²SCAN and the screened hybrid HSE06 each relaxed all the atoms, at a fixed lattice. In this stack r²SCAN has rVV10 and HSE06 has D3(BJ), and the others have no dispersion. In the model that corrects for periodic images, the sheet has its bulk crystal's permittivities over one layer's spacing, and a further 0.6 Å of vacuum, with smoothed edges, parts it from the insulator on each side. That width was fitted to the far atoms' potentials in 58 charged states of such stacks with glasses, and in five with h-BN. Each cell is a periodic stack of 200 to 350 atoms or so, and a charge's images are corrected for in a model of layered dielectrics. Each charge has the lowest form that a search found near that site with the charge kept at the defect. Where a level lies outside the stack's gap, one of its charges is only metastable, and may lie several eV over a form that gives its carrier to the bands. A layer's band edges are calculated apart, in the same functional on a k-mesh, and lined up by the potential at its inner atoms. They are the bulk material's, and lack a thin layer's confinement, though a monolayer's are those of the lone sheet. A crystal's have r²SCAN's shift from spin–orbit coupling, which nothing else has, and a glass's lie in the tails of its bands. Against 10 measured levels of dangling bonds at Si and SiC under SiO₂, HSE06 was 0.58 eV off on average (28% of the gap). That failed our check, as it did no better between like cases than predicting no change. On Si its +1/0 levels were on average 0.31 eV too low (28%), and its 0/−1 levels 0.13 eV too high (12%). On SiC those of a C adatom over a second-layer C, which may not be the measured centre, were 2.01 eV too high (62%). Against 46 measured levels of main-group defects in bulk crystals, placed in the middle of such stacks' channels, HSE06 gave a value for 43, and was 0.13 eV off on average (7% of the gap). That missed our marks, but beat predicting no change between like cases. Against 24 measured levels of transition metals placed likewise, HSE06 was 0.18 eV off on average (13% of the gap). That passed our check. Against 9 measured levels in insulators, which are less surely assigned, HSE06 gave a value for 7, and was 0.54 eV off on average (8% of the insulator's calculated gap), mostly too low. That missed our marks, but beat predicting no change between like cases. Against 36 measured valence offsets at insulators, HSE06 was 0.73 eV off on average (36% of their size), mostly too low. That missed our marks, but beat predicting no change between like cases. HSE06's isotropic hyperfine couplings were a median of 22% from 9 measured ones. That missed our marks, but beat predicting no change between like cases. On amorphous Al₂O₃ on monolayer MoS₂: The disorder of so small a cell leaves a built-in field of about 0.4 V/nm in the film, in HSE06, which shifts its levels with depth."], "members": [{"member": "0.0 Å into the amorphous Al₂O₃ from interface 1, monolayer MoS₂ under amorphous Al₂O₃ (started beside O167)", "note": "In charge 0 the atoms ended in different forms in HSE06 and r²SCAN, so part of their difference is one of structure. In HSE06's charge −1 and −2 the stack has rebonded well beyond the defect, and an atom over 5 Å away has moved by over 1 Å. Its energy and levels include that rearrangement. In HSE06's charge 0, −1 and −2 the whole sheet has slid along the film, as only so small a cell allows. That is in its energy. In HSE06's charge 0, −1 and −2 the atoms that have moved or rebonded reach nearly or right across the cell, so that form may need its own periodic images. ", "HSE06": 1.57, "r²SCAN": 1.22}, {"member": "0.0 Å into the amorphous Al₂O₃ from interface 1, monolayer MoS₂ under amorphous Al₂O₃ (started beside S24)", "note": "In charge 0, −1 and −2 the atoms ended in different forms in HSE06 and r²SCAN, so part of their difference is one of structure. In HSE06's charge −1 and −2 the stack has rebonded well beyond the defect, and an atom over 5 Å away has moved by over 1 Å. Its energy and levels include that rearrangement. In HSE06's charge 0, −1 and −2 the whole sheet has slid along the film, as only so small a cell allows. That is in its energy. In HSE06's charge 0 the added atom has pushed one of the stack's own over 2 Å away. The place given is the added atom's, and the trap may lie several Å from it. In HSE06's charge 0, −1 and −2 the atoms that have moved or rebonded reach nearly or right across the cell, so that form may need its own periodic images. ", "HSE06": 1.57, "r²SCAN": 1.21}, {"member": "1.2 Å into the amorphous Al₂O₃ from interface 1, monolayer MoS₂ under amorphous Al₂O₃ (started beside O134)", "note": "In HSE06's charge 0 the whole sheet has slid along the film, as only so small a cell allows. That is in its energy. In HSE06's charge −1 and −2 one of the stack's own H atoms has left its bond (O146–H205), which makes another defect. Its energy and levels include that reaction. In HSE06's charge 0, −1 and −2 the added atom has pushed one of the stack's own over 2 Å away. The place given is the added atom's, and the trap may lie several Å from it. In HSE06's charge 0 the atoms that have moved or rebonded reach nearly or right across the cell, so that form may need its own periodic images. A cell of twice the area gave no check of it.", "HSE06": 2.86, "HISS": 3.32, "r²SCAN": 2.07}, {"member": "1.9 Å into the amorphous Al₂O₃ from interface 1, monolayer MoS₂ under amorphous Al₂O₃ (started beside O154)", "note": "In charge +1 the atoms ended in different forms in HSE06 and r²SCAN, so part of their difference is one of structure. In HSE06's charge +2 the stack has rebonded well beyond the defect, and an atom over 5 Å away has moved by over 1 Å. Its energy and levels include that rearrangement. In HSE06's charge −1 and −2 one of the stack's own H atoms has left its bond (O199–H203), which makes another defect. Its energy and levels include that reaction.", "HSE06": 2.86, "HISS": 3.27, "r²SCAN": 2.1}, {"member": "5.1 Å into the amorphous Al₂O₃ from interface 2, monolayer MoS₂ over amorphous Al₂O₃ (started beside O147)", "note": "A cell of twice the area moves HSE06's energy of charge −2 by +0.18 eV, so the values aren't converged to better than that.", "HSE06": 1.59, "HISS": 1.79, "r²SCAN": 0.97}], "agreement": {"margin": 0.05, "all methods": {"on_each_member's_sign": {"agree": 5, "disagree": 0}, "on_each_pair's_order": {"agree": 6, "disagree": 0, "too_close_to_tell": 4}}, "r²SCAN against HSE06": {"on_each_member's_sign": {"agree": 5, "disagree": 0}, "on_each_pair's_order": {"agree": 6, "disagree": 0, "too_close_to_tell": 4}, "mean_difference": -0.576, "mean_absolute_difference_as_percent_of_the_mean_size": 27.6, "mean_absolute_difference_in_changes_between_members_as_percent_of_their_mean_size": 33.1}, "HISS against HSE06": {"on_each_member's_sign": {"agree": 3, "disagree": 0}, "on_each_pair's_order": {"agree": 2, "disagree": 0, "too_close_to_tell": 1}, "mean_difference": 0.357, "mean_absolute_difference_as_percent_of_the_mean_size": 14.6, "mean_absolute_difference_in_changes_between_members_as_percent_of_their_mean_size": 20.5}}}, {"quantity": "the level −1/−2, in eV over the valence edge of monolayer MoS₂", "methods_and_checks": ["Plane-wave PAW DFT, with waves that fade out about a cutoff of 510 eV and end at 561, the one k-point (¼, ¼, ¼) and 0.01 eV of Gaussian smearing. The meta-GGA r²SCAN and the screened hybrid HSE06 each relaxed all the atoms, at a fixed lattice. In this stack r²SCAN has rVV10 and HSE06 has D3(BJ), and the others have no dispersion. In the model that corrects for periodic images, the sheet has its bulk crystal's permittivities over one layer's spacing, and a further 0.6 Å of vacuum, with smoothed edges, parts it from the insulator on each side. That width was fitted to the far atoms' potentials in 58 charged states of such stacks with glasses, and in five with h-BN. Each cell is a periodic stack of 200 to 350 atoms or so, and a charge's images are corrected for in a model of layered dielectrics. Each charge has the lowest form that a search found near that site with the charge kept at the defect. Where a level lies outside the stack's gap, one of its charges is only metastable, and may lie several eV over a form that gives its carrier to the bands. A layer's band edges are calculated apart, in the same functional on a k-mesh, and lined up by the potential at its inner atoms. They are the bulk material's, and lack a thin layer's confinement, though a monolayer's are those of the lone sheet. A crystal's have r²SCAN's shift from spin–orbit coupling, which nothing else has, and a glass's lie in the tails of its bands. Against 10 measured levels of dangling bonds at Si and SiC under SiO₂, HSE06 was 0.58 eV off on average (28% of the gap). That failed our check, as it did no better between like cases than predicting no change. On Si its +1/0 levels were on average 0.31 eV too low (28%), and its 0/−1 levels 0.13 eV too high (12%). On SiC those of a C adatom over a second-layer C, which may not be the measured centre, were 2.01 eV too high (62%). Against 46 measured levels of main-group defects in bulk crystals, placed in the middle of such stacks' channels, HSE06 gave a value for 43, and was 0.13 eV off on average (7% of the gap). That missed our marks, but beat predicting no change between like cases. Against 24 measured levels of transition metals placed likewise, HSE06 was 0.18 eV off on average (13% of the gap). That passed our check. Against 9 measured levels in insulators, which are less surely assigned, HSE06 gave a value for 7, and was 0.54 eV off on average (8% of the insulator's calculated gap), mostly too low. That missed our marks, but beat predicting no change between like cases. Against 36 measured valence offsets at insulators, HSE06 was 0.73 eV off on average (36% of their size), mostly too low. That missed our marks, but beat predicting no change between like cases. HSE06's isotropic hyperfine couplings were a median of 22% from 9 measured ones. That missed our marks, but beat predicting no change between like cases. On amorphous Al₂O₃ on monolayer MoS₂: The disorder of so small a cell leaves a built-in field of about 0.4 V/nm in the film, in HSE06, which shifts its levels with depth."], "members": [{"member": "in charge −1, 0.0 Å into the amorphous Al₂O₃ from interface 1, monolayer MoS₂ under amorphous Al₂O₃; in charge −2, 0.1 Å into the amorphous Al₂O₃ from interface 1, monolayer MoS₂ under amorphous Al₂O₃ (started beside O167)", "note": "In charge 0 the atoms ended in different forms in HSE06 and r²SCAN, so part of their difference is one of structure. In HSE06's charge −1 and −2 the stack has rebonded well beyond the defect, and an atom over 5 Å away has moved by over 1 Å. Its energy and levels include that rearrangement. In HSE06's charge 0, −1 and −2 the whole sheet has slid along the film, as only so small a cell allows. That is in its energy. In HSE06's charge 0, −1 and −2 the atoms that have moved or rebonded reach nearly or right across the cell, so that form may need its own periodic images. ", "HSE06": 2.23, "r²SCAN": 1.84}, {"member": "in charge −1, 0.0 Å into the amorphous Al₂O₃ from interface 1, monolayer MoS₂ under amorphous Al₂O₃; in charge −2, 0.1 Å into the amorphous Al₂O₃ from interface 1, monolayer MoS₂ under amorphous Al₂O₃ (started beside S24)", "note": "In HSE06 these two charges are never the lowest together. In charge 0, −1 and −2 the atoms ended in different forms in HSE06 and r²SCAN, so part of their difference is one of structure. In HSE06's charge −1 and −2 the stack has rebonded well beyond the defect, and an atom over 5 Å away has moved by over 1 Å. Its energy and levels include that rearrangement. In HSE06's charge 0, −1 and −2 the whole sheet has slid along the film, as only so small a cell allows. That is in its energy. In HSE06's charge 0 the added atom has pushed one of the stack's own over 2 Å away. The place given is the added atom's, and the trap may lie several Å from it. In HSE06's charge 0, −1 and −2 the atoms that have moved or rebonded reach nearly or right across the cell, so that form may need its own periodic images. ", "HSE06": 2.23}, {"member": "in charge −1, 1.2 Å into the amorphous Al₂O₃ from interface 1, monolayer MoS₂ under amorphous Al₂O₃; in charge −2, 1.3 Å into the amorphous Al₂O₃ from interface 1, monolayer MoS₂ under amorphous Al₂O₃ (started beside O134)", "note": "In HSE06 these two charges are never the lowest together. In HSE06's charge 0 the whole sheet has slid along the film, as only so small a cell allows. That is in its energy. In HSE06's charge −1 and −2 one of the stack's own H atoms has left its bond (O146–H205), which makes another defect. Its energy and levels include that reaction. In HSE06's charge 0, −1 and −2 the added atom has pushed one of the stack's own over 2 Å away. The place given is the added atom's, and the trap may lie several Å from it. In HSE06's charge 0 the atoms that have moved or rebonded reach nearly or right across the cell, so that form may need its own periodic images. A cell of twice the area gave no check of it."}, {"member": "in charge −1, 1.9 Å into the amorphous Al₂O₃ from interface 1, monolayer MoS₂ under amorphous Al₂O₃; in charge −2, 2.0 Å into the amorphous Al₂O₃ from interface 1, monolayer MoS₂ under amorphous Al₂O₃ (started beside O154)", "note": "In HSE06 these two charges are never the lowest together. In charge +1 the atoms ended in different forms in HSE06 and r²SCAN, so part of their difference is one of structure. In HSE06's charge +2 the stack has rebonded well beyond the defect, and an atom over 5 Å away has moved by over 1 Å. Its energy and levels include that rearrangement. In HSE06's charge −1 and −2 one of the stack's own H atoms has left its bond (O199–H203), which makes another defect. Its energy and levels include that reaction.", "HSE06": 0.58, "HISS": 0.61, "TASK": 0.37, "r²SCAN": 0.41}, {"member": "in charge −1, 5.1 Å into the amorphous Al₂O₃ from interface 2, monolayer MoS₂ over amorphous Al₂O₃; in charge −2, 4.9 Å into the amorphous Al₂O₃ from interface 2, monolayer MoS₂ over amorphous Al₂O₃ (started beside O147)", "note": "In HSE06 these two charges are never the lowest together. A cell of twice the area moves HSE06's energy of charge −2 by +0.18 eV, so the values aren't converged to better than that.", "HSE06": 0.81, "HISS": 0.98, "TASK": 0.62, "r²SCAN": 0.58}]}, {"quantity": "the formation energy of charge −2, in eV, with atoms exchanged with their elements and the Fermi level at the valence edge of monolayer MoS₂", "methods_and_checks": ["Plane-wave PAW DFT, with waves that fade out about a cutoff of 510 eV and end at 561, the one k-point (¼, ¼, ¼) and 0.01 eV of Gaussian smearing. The meta-GGA r²SCAN and the screened hybrid HSE06 each relaxed all the atoms, at a fixed lattice. In this stack r²SCAN has rVV10 and HSE06 has D3(BJ), and the others have no dispersion. In the model that corrects for periodic images, the sheet has its bulk crystal's permittivities over one layer's spacing, and a further 0.6 Å of vacuum, with smoothed edges, parts it from the insulator on each side. That width was fitted to the far atoms' potentials in 58 charged states of such stacks with glasses, and in five with h-BN. Each cell is a periodic stack of 200 to 350 atoms or so, and a charge's images are corrected for in a model of layered dielectrics. Each charge has the lowest form that a search found near that site with the charge kept at the defect. Where a level lies outside the stack's gap, one of its charges is only metastable, and may lie several eV over a form that gives its carrier to the bands. A layer's band edges are calculated apart, in the same functional on a k-mesh, and lined up by the potential at its inner atoms. They are the bulk material's, and lack a thin layer's confinement, though a monolayer's are those of the lone sheet. A crystal's have r²SCAN's shift from spin–orbit coupling, which nothing else has, and a glass's lie in the tails of its bands. Against 10 measured levels of dangling bonds at Si and SiC under SiO₂, HSE06 was 0.58 eV off on average (28% of the gap). That failed our check, as it did no better between like cases than predicting no change. On Si its +1/0 levels were on average 0.31 eV too low (28%), and its 0/−1 levels 0.13 eV too high (12%). On SiC those of a C adatom over a second-layer C, which may not be the measured centre, were 2.01 eV too high (62%). Against 46 measured levels of main-group defects in bulk crystals, placed in the middle of such stacks' channels, HSE06 gave a value for 43, and was 0.13 eV off on average (7% of the gap). That missed our marks, but beat predicting no change between like cases. Against 24 measured levels of transition metals placed likewise, HSE06 was 0.18 eV off on average (13% of the gap). That passed our check. Against 9 measured levels in insulators, which are less surely assigned, HSE06 gave a value for 7, and was 0.54 eV off on average (8% of the insulator's calculated gap), mostly too low. That missed our marks, but beat predicting no change between like cases. Against 36 measured valence offsets at insulators, HSE06 was 0.73 eV off on average (36% of their size), mostly too low. That missed our marks, but beat predicting no change between like cases. HSE06's isotropic hyperfine couplings were a median of 22% from 9 measured ones. That missed our marks, but beat predicting no change between like cases. On amorphous Al₂O₃ on monolayer MoS₂: The disorder of so small a cell leaves a built-in field of about 0.4 V/nm in the film, in HSE06, which shifts its levels with depth."], "members": [{"member": "0.1 Å into the amorphous Al₂O₃ from interface 1, monolayer MoS₂ under amorphous Al₂O₃ (started beside O167)", "note": "In charge 0 the atoms ended in different forms in HSE06 and r²SCAN, so part of their difference is one of structure. In HSE06's charge −1 and −2 the stack has rebonded well beyond the defect, and an atom over 5 Å away has moved by over 1 Å. Its energy and levels include that rearrangement. In HSE06's charge 0, −1 and −2 the whole sheet has slid along the film, as only so small a cell allows. That is in its energy. In HSE06's charge 0, −1 and −2 the atoms that have moved or rebonded reach nearly or right across the cell, so that form may need its own periodic images. ", "HSE06": 3.81, "r²SCAN": 3.06}, {"member": "0.1 Å into the amorphous Al₂O₃ from interface 1, monolayer MoS₂ under amorphous Al₂O₃ (started beside S24)", "note": "In charge 0, −1 and −2 the atoms ended in different forms in HSE06 and r²SCAN, so part of their difference is one of structure. In HSE06's charge −1 and −2 the stack has rebonded well beyond the defect, and an atom over 5 Å away has moved by over 1 Å. Its energy and levels include that rearrangement. In HSE06's charge 0, −1 and −2 the whole sheet has slid along the film, as only so small a cell allows. That is in its energy. In HSE06's charge 0 the added atom has pushed one of the stack's own over 2 Å away. The place given is the added atom's, and the trap may lie several Å from it. In HSE06's charge 0, −1 and −2 the atoms that have moved or rebonded reach nearly or right across the cell, so that form may need its own periodic images. ", "HSE06": 3.81, "r²SCAN": 3.06}, {"member": "1.3 Å into the amorphous Al₂O₃ from interface 1, monolayer MoS₂ under amorphous Al₂O₃ (started beside O134)", "note": "In HSE06's charge 0 the whole sheet has slid along the film, as only so small a cell allows. That is in its energy. In HSE06's charge −1 and −2 one of the stack's own H atoms has left its bond (O146–H205), which makes another defect. Its energy and levels include that reaction. In HSE06's charge 0, −1 and −2 the added atom has pushed one of the stack's own over 2 Å away. The place given is the added atom's, and the trap may lie several Å from it. In HSE06's charge 0 the atoms that have moved or rebonded reach nearly or right across the cell, so that form may need its own periodic images. A cell of twice the area gave no check of it."}, {"member": "2.0 Å into the amorphous Al₂O₃ from interface 1, monolayer MoS₂ under amorphous Al₂O₃ (started beside O154)", "note": "In charge +1 the atoms ended in different forms in HSE06 and r²SCAN, so part of their difference is one of structure. In HSE06's charge +2 the stack has rebonded well beyond the defect, and an atom over 5 Å away has moved by over 1 Å. Its energy and levels include that rearrangement. In HSE06's charge −1 and −2 one of the stack's own H atoms has left its bond (O199–H203), which makes another defect. Its energy and levels include that reaction.", "HSE06": 3.44, "HISS": 3.88}, {"member": "4.9 Å into the amorphous Al₂O₃ from interface 2, monolayer MoS₂ over amorphous Al₂O₃ (started beside O147)", "note": "A cell of twice the area moves HSE06's energy of charge −2 by +0.18 eV, so the values aren't converged to better than that.", "HSE06": 2.39, "HISS": 2.76, "r²SCAN": 1.55}]}, {"quantity": "the level +1/0, in eV over the valence edge of monolayer MoS₂", "methods_and_checks": ["Plane-wave PAW DFT, with waves that fade out about a cutoff of 510 eV and end at 561, the one k-point (¼, ¼, ¼) and 0.01 eV of Gaussian smearing. The meta-GGA r²SCAN and the screened hybrid HSE06 each relaxed all the atoms, at a fixed lattice. In this stack r²SCAN has rVV10 and HSE06 has D3(BJ), and the others have no dispersion. In the model that corrects for periodic images, the sheet has its bulk crystal's permittivities over one layer's spacing, and a further 0.6 Å of vacuum, with smoothed edges, parts it from the insulator on each side. That width was fitted to the far atoms' potentials in 58 charged states of such stacks with glasses, and in five with h-BN. Each cell is a periodic stack of 200 to 350 atoms or so, and a charge's images are corrected for in a model of layered dielectrics. Each charge has the lowest form that a search found near that site with the charge kept at the defect. Where a level lies outside the stack's gap, one of its charges is only metastable, and may lie several eV over a form that gives its carrier to the bands. A layer's band edges are calculated apart, in the same functional on a k-mesh, and lined up by the potential at its inner atoms. They are the bulk material's, and lack a thin layer's confinement, though a monolayer's are those of the lone sheet. A crystal's have r²SCAN's shift from spin–orbit coupling, which nothing else has, and a glass's lie in the tails of its bands. Against 10 measured levels of dangling bonds at Si and SiC under SiO₂, HSE06 was 0.58 eV off on average (28% of the gap). That failed our check, as it did no better between like cases than predicting no change. On Si its +1/0 levels were on average 0.31 eV too low (28%), and its 0/−1 levels 0.13 eV too high (12%). On SiC those of a C adatom over a second-layer C, which may not be the measured centre, were 2.01 eV too high (62%). Against 46 measured levels of main-group defects in bulk crystals, placed in the middle of such stacks' channels, HSE06 gave a value for 43, and was 0.13 eV off on average (7% of the gap). That missed our marks, but beat predicting no change between like cases. Against 24 measured levels of transition metals placed likewise, HSE06 was 0.18 eV off on average (13% of the gap). That passed our check. Against 9 measured levels in insulators, which are less surely assigned, HSE06 gave a value for 7, and was 0.54 eV off on average (8% of the insulator's calculated gap), mostly too low. That missed our marks, but beat predicting no change between like cases. Against 36 measured valence offsets at insulators, HSE06 was 0.73 eV off on average (36% of their size), mostly too low. That missed our marks, but beat predicting no change between like cases. HSE06's isotropic hyperfine couplings were a median of 22% from 9 measured ones. That missed our marks, but beat predicting no change between like cases. On amorphous Al₂O₃ on monolayer MoS₂: The disorder of so small a cell leaves a built-in field of about 0.4 V/nm in the film, in HSE06, which shifts its levels with depth."], "members": [{"member": "in charge +1, 3.4 Å into the amorphous Al₂O₃ from interface 1, monolayer MoS₂ under amorphous Al₂O₃; in charge 0, 2.1 Å into the amorphous Al₂O₃ from interface 1, monolayer MoS₂ under amorphous Al₂O₃ (started beside O154)", "note": "In HSE06 these two charges are never the lowest together. In charge +1 the atoms ended in different forms in HSE06 and r²SCAN, so part of their difference is one of structure. In HSE06's charge +2 the stack has rebonded well beyond the defect, and an atom over 5 Å away has moved by over 1 Å. Its energy and levels include that rearrangement. In HSE06's charge −1 and −2 one of the stack's own H atoms has left its bond (O199–H203), which makes another defect. Its energy and levels include that reaction.", "HSE06": -0.2, "HISS": -0.08, "TASK": -0.75, "r²SCAN": -0.49}, {"member": "in charge +1, 5.6 Å into the amorphous Al₂O₃ from interface 1, monolayer MoS₂ under amorphous Al₂O₃; in charge 0, 5.5 Å into the amorphous Al₂O₃ from interface 1, monolayer MoS₂ under amorphous Al₂O₃ (started beside O147)", "note": "A cell of twice the area moves HSE06's energy of charge −2 by +0.18 eV, so the values aren't converged to better than that.", "HSE06": 0.12, "HISS": 0.19, "TASK": -0.52, "r²SCAN": -0.18}], "agreement": {"margin": 0.05, "HISS against HSE06": {"on_each_member's_sign": {"agree": 2, "disagree": 0}, "on_each_pair's_order": {"agree": 1, "disagree": 0}, "mean_difference": 0.095, "mean_absolute_difference_as_percent_of_the_mean_size": 59.4, "mean_absolute_difference_in_changes_between_members_as_percent_of_their_mean_size": 15.6}, "TASK against HSE06": {"on_each_member's_sign": {"agree": 1, "disagree": 1}, "on_each_pair's_order": {"agree": 1, "disagree": 0}, "mean_difference": -0.595, "mean_absolute_difference_as_percent_of_the_mean_size": 371.9, "mean_absolute_difference_in_changes_between_members_as_percent_of_their_mean_size": 28.1}, "r²SCAN against HSE06": {"on_each_member's_sign": {"agree": 1, "disagree": 1}, "on_each_pair's_order": {"agree": 1, "disagree": 0}, "mean_difference": -0.295, "mean_absolute_difference_as_percent_of_the_mean_size": 184.4, "mean_absolute_difference_in_changes_between_members_as_percent_of_their_mean_size": 3.1}}}, {"quantity": "the formation energy of charge +1, in eV, with atoms exchanged with their elements and the Fermi level at the valence edge of monolayer MoS₂", "methods_and_checks": ["Plane-wave PAW DFT, with waves that fade out about a cutoff of 510 eV and end at 561, the one k-point (¼, ¼, ¼) and 0.01 eV of Gaussian smearing. The meta-GGA r²SCAN and the screened hybrid HSE06 each relaxed all the atoms, at a fixed lattice. In this stack r²SCAN has rVV10 and HSE06 has D3(BJ), and the others have no dispersion. In the model that corrects for periodic images, the sheet has its bulk crystal's permittivities over one layer's spacing, and a further 0.6 Å of vacuum, with smoothed edges, parts it from the insulator on each side. That width was fitted to the far atoms' potentials in 58 charged states of such stacks with glasses, and in five with h-BN. Each cell is a periodic stack of 200 to 350 atoms or so, and a charge's images are corrected for in a model of layered dielectrics. Each charge has the lowest form that a search found near that site with the charge kept at the defect. Where a level lies outside the stack's gap, one of its charges is only metastable, and may lie several eV over a form that gives its carrier to the bands. A layer's band edges are calculated apart, in the same functional on a k-mesh, and lined up by the potential at its inner atoms. They are the bulk material's, and lack a thin layer's confinement, though a monolayer's are those of the lone sheet. A crystal's have r²SCAN's shift from spin–orbit coupling, which nothing else has, and a glass's lie in the tails of its bands. Against 10 measured levels of dangling bonds at Si and SiC under SiO₂, HSE06 was 0.58 eV off on average (28% of the gap). That failed our check, as it did no better between like cases than predicting no change. On Si its +1/0 levels were on average 0.31 eV too low (28%), and its 0/−1 levels 0.13 eV too high (12%). On SiC those of a C adatom over a second-layer C, which may not be the measured centre, were 2.01 eV too high (62%). Against 46 measured levels of main-group defects in bulk crystals, placed in the middle of such stacks' channels, HSE06 gave a value for 43, and was 0.13 eV off on average (7% of the gap). That missed our marks, but beat predicting no change between like cases. Against 24 measured levels of transition metals placed likewise, HSE06 was 0.18 eV off on average (13% of the gap). That passed our check. Against 9 measured levels in insulators, which are less surely assigned, HSE06 gave a value for 7, and was 0.54 eV off on average (8% of the insulator's calculated gap), mostly too low. That missed our marks, but beat predicting no change between like cases. Against 36 measured valence offsets at insulators, HSE06 was 0.73 eV off on average (36% of their size), mostly too low. That missed our marks, but beat predicting no change between like cases. HSE06's isotropic hyperfine couplings were a median of 22% from 9 measured ones. That missed our marks, but beat predicting no change between like cases. On amorphous Al₂O₃ on monolayer MoS₂: The disorder of so small a cell leaves a built-in field of about 0.4 V/nm in the film, in HSE06, which shifts its levels with depth."], "members": [{"member": "3.4 Å into the amorphous Al₂O₃ from interface 1, monolayer MoS₂ under amorphous Al₂O₃ (started beside O154)", "note": "In charge +1 the atoms ended in different forms in HSE06 and r²SCAN, so part of their difference is one of structure. In HSE06's charge +2 the stack has rebonded well beyond the defect, and an atom over 5 Å away has moved by over 1 Å. Its energy and levels include that rearrangement. In HSE06's charge −1 and −2 one of the stack's own H atoms has left its bond (O199–H203), which makes another defect. Its energy and levels include that reaction.", "HSE06": 1.32, "HISS": 1.39, "r²SCAN": 1.55}, {"member": "5.6 Å into the amorphous Al₂O₃ from interface 1, monolayer MoS₂ under amorphous Al₂O₃ (started beside O147)", "note": "A cell of twice the area moves HSE06's energy of charge −2 by +0.18 eV, so the values aren't converged to better than that.", "HSE06": 0.23, "HISS": 0.3, "r²SCAN": 0.41}], "agreement": {"margin": 0.05, "all methods": {"on_each_member's_sign": {"agree": 2, "disagree": 0}, "on_each_pair's_order": {"agree": 1, "disagree": 0}}, "HISS against HSE06": {"on_each_member's_sign": {"agree": 2, "disagree": 0}, "on_each_pair's_order": {"agree": 1, "disagree": 0}, "mean_difference": 0.07, "mean_absolute_difference_as_percent_of_the_mean_size": 9.0, "mean_absolute_difference_in_changes_between_members_as_percent_of_their_mean_size": 0.0}, "r²SCAN against HSE06": {"on_each_member's_sign": {"agree": 2, "disagree": 0}, "on_each_pair's_order": {"agree": 1, "disagree": 0}, "mean_difference": 0.205, "mean_absolute_difference_as_percent_of_the_mean_size": 26.5, "mean_absolute_difference_in_changes_between_members_as_percent_of_their_mean_size": 4.6}}}]}